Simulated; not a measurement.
{"formula": "Na4In3RuO8", "space_group": "R-3m", "property": "orbital make-up of the electronic states", "method": {"name": "r²SCAN, with Löwdin's projections of the states", "program": "our DFT code", "known_error": "In our tests on 61 crystals, our DFT code and VASP agreed within 0.05 eV on a centre and 1 point on a share nine times in ten, but another choice of orbitals often changes a share by 10 to 60% of itself, and typically moves a centre by 0.1 eV, or by 0.3 for an early metal's d and 0.7 for a metal's p."}, "notes": ["Our DFT code projects the states on free atoms' orbitals, made orthogonal by Löwdin's method, and our own script averages over energy, so counts and shares are approximate.", "A shell's centre is the mean energy of the middle 80% of its filled states, over all its element's atoms, and its marks are the means around their 10% and 90% points. Its count includes its share of the bonds, so a formally empty shell has one too.", "What a shell has below the lowest energy that is counted, as in the 2s bands of N, O and F, is left out, so its count can be short.", "Energies are from the valence-band top, and states are counted down to −12 eV, or −17 for In 5s. A shell may have gaps between its marks, so its centre is a mean and needn't be a level. Weight in a distant band can pull a mark far out, and the centre too.", "The shares of the highest filled and the lowest empty state are means over any states that are degenerate with them. Those within 0.3 eV can differ, since a flatter band nearby can outweigh that state.", "The rest of the states lies in shells that aren't named, such as most elements' outer s, or in no orbital, as between the atoms. Most metals' empty p shells aren't projected on, so their neighbours' counts and shares take in part of that weight.", "These states are calculated without spin–orbit coupling, which would split In 5p.", "The remaining notes are on the crystal's structure and ground state.", "r²SCAN can choose the wrong magnetic order, or give one to a crystal that really has none."], "caution": "The crystal's structure or ground state is in some doubt; see the notes after the results.", "structure": {"cell": {"a": 6.426, "c": 16.119}, "sites": [["Na", "3a", 0, 0, 0], ["Na", "9e", 0.5, 0, 0], ["In", "9d", 0.5, 0, 0.5], ["Ru", "3b", 0, 0, 0.5], ["O", "6c", 0, 0, 0.2391], ["O", "18h", 0.1615, 0.8385, 0.5699]], "relaxed_in": "r²SCAN", "starting_structure": "a calculated one from the Alexandria database"}, "values": {"filled_shells": {"In 5s": {"electrons_per_atom": 0.6, "centre_eV": -6.5, "lower_mark_eV": -7.0, "upper_mark_eV": -3.6}, "In 5p": {"electrons_per_atom": 0.7, "centre_eV": -4.96, "lower_mark_eV": -6.0, "upper_mark_eV": -3.4}, "Ru 4d": {"electrons_per_atom": 6.3, "centre_eV": -2.25, "lower_mark_eV": -5.9, "upper_mark_eV": -0.2}, "O 2p": {"electrons_per_atom": 5.0, "centre_eV": -3.96, "lower_mark_eV": -6.1, "upper_mark_eV": -2.5}}, "shares_within_0.3_eV_of_the_valence_band_top_percent": {"Ru 4d": 76, "O 2p": 19, "In 5s": 2, "In 5p": 1, "the rest": 2}, "shares_within_0.3_eV_of_the_conduction_band_bottom_percent": {"Ru 4d": 71, "O 2p": 12, "In 5s": 9, "the rest": 8}, "shares_of_the_highest_filled_state_percent": {"Ru 4d": 77, "O 2p": 21, "In 5p": 1, "the rest": 1}, "shares_of_the_lowest_empty_state_percent": {"Ru 4d": 51, "In 5s": 16, "O 2p": 8, "the rest": 25}, "other_spins_edge_below_the_valence_band_top_eV": 0.39, "other_spins_edge_above_the_conduction_band_bottom_eV": 0.58, "top_and_bottom_have_opposite_spins": false}, "ground_state": {"method": "r²SCAN", "program": "our DFT code", "energy_above_hull_meV_per_atom": 37, "magnetic_order": "ferromagnetic", "kind_of_order_is_decided_in_this_method": false}, "notes_on_the_results": {"notes": ["The remaining notes are on the crystal's structure and ground state.", "The magnetic order is undecided, since the lowest states are too close to rank with confidence.", "The gap depends on the order: in r²SCAN and on the same k-points, another state, with opposed spins and no net moment, has a gap that is 0.24 eV wider.", "Without a U, the gap in r²SCAN of a compound with moments on an open d shell can be several times too narrow.", "The ground state leaves out spin–orbit coupling, which is strong on Ru, and can change or remove the moments, and with them the order and any gap."]}, "run_times": {"this_property": ["Our DFT code, r²SCAN single point with density of states (16 atoms, 6×6×6 k-mesh, 11×11×11 k-mesh for the density of states, spin-polarised): 66 s on 16 vCPUs (Intel Xeon)."]}}